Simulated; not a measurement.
{"formula": "Na3YNp2S6", "space_group": "C2/m", "property": "magnetic ordering temperature, exchange couplings and magnons", "method": {"name": "r²SCAN fit to collinear orders' energies, with a classical Monte Carlo", "program": "The DFT code and UppASD 6.0.2", "known_error": "Our tests had too few crystals with such spins to give its error."}, "notes": ["These values belong to the calculated collinear order, which may well not be the real one, and another order would have others.", "The couplings are from the energies of collinear orders, with the relaxed crystal held. 19 runs were made, in cells of up to 24 atoms. The k-meshes have 32 to 64 points.", "The Curie–Weiss temperature is much rougher than an ordering temperature, and can have the wrong sign where couplings compete.", "With the same couplings, quantum spins S would have mean-field and Curie–Weiss temperatures (S + 1)/S times as large as these classical ones.", "The remaining notes are on the crystal's structure and ground state.", "A partly filled 5f shell has several states in r²SCAN, and a calculation can end in one that is up to 0.1 eV per atom above the lowest, with another gap and another ranking of the magnetic orders.", "The ground state's moments on neptunium are the spins alone, without the orbital moments that spin–orbit coupling brings. The real moments on neptunium, and their order, may be quite different, or they may vanish.", "r²SCAN puts the filled 5f levels of neptunium too high and the empty ones too low, so the real gap may be much wider than r²SCAN's.", "The ground state's two gaps alone don't show whether spin–orbit coupling has inverted the bands.", "With spin–orbit coupling a gap in r²SCAN is usually too narrow, unless the bands are inverted, so it needn't be nearer the real one than the gap without.", "r²SCAN can choose the wrong magnetic order, or give one to a crystal that really has none."], "caution": "Some of these results are doubtful; see the notes after them.", "values": {"curie_temperature_K": null}, "structure": {"cell": {"a": 7.037, "b": 12.189, "c": 7.011, "beta": 109.55}, "sites": [["Na", "2a", 0, 0, 0], ["Na", "4g", 0, 0.3336, 0], ["Y", "2d", 0, 0.5, 0.5], ["Np", "4h", 0, 0.1667, 0.5], ["S", "4i", 0.25, 0, 0.7304], ["S", "8j", 0.2405, 0.3366, 0.7313]], "relaxed_in": "r²SCAN", "starting_structure": "a calculated one from the Alexandria database"}, "ground_state": {"method": "r²SCAN", "program": "dft", "energy_above_hull_meV_per_atom": 0, "magnetic_order": "ferromagnetic", "kind_of_order_is_decided_in_this_method": false}, "notes_on_the_results": {"notes": ["The fit is too poor for any of the figures below to be given as a value. Such a misfit comes from couplings of more than two spins, from orbitals that are filled differently in different orders, or from longer couplings than could be fitted.", "They are fitted to E = −Σ J e·e over pairs of unit vectors, so a positive J favours parallel spins. There are 7 couplings, out to 8.1 Å, which take in those of longer bonds. Of the couplings, 5 are too small to tell from none, and taken as none. The fit has no separate term for one bond within that reach, at 8.10 Å, so its coupling is either missing or taken in by others. The fit misses the energies by 3.7 meV per spin, where those energies span 22 meV per spin. The spins are Np 4.0 μB, by the orders' net moments. Spin–orbit coupling is left out, and the functional describes the f moments of Np badly, so what follows may be far from the truth.", "The chief couplings in meV, each with the first atom's number of such neighbours: Np–Np +3.35 (2 at 4.06 Å), +2.91 (4 at 7.04 Å).", "All of one atom's couplings add up to: Np +18.3 meV.", "In the model this order is stable against every small turn, so no spiral, canting or other order lies lower.", "In a classical Monte Carlo (UppASD) it orders at 39 K, against 71 K in mean field. In one direction its order has next to no stiffness, since its layers or chains are hardly coupled or since couplings cancel, and a lone layer or chain of such spins never quite orders. So the Monte Carlo's figure is only an estimate: the temperature at which the order spreads across the finite sample that was simulated, or across one of its layers. Whether and where the real crystal orders would depend on its anisotropy and on quantum fluctuations, which are left out. The Curie–Weiss temperature is +71 K for these classical spins.", "Magnons, by UppASD's linear spin-wave theory without anisotropy: their band is 18 meV wide, and some spins twist almost freely, at least in one direction, so no stiffness is given for the long waves.", "The remaining notes are on the crystal's structure and ground state.", "The magnetic order is undecided, since the lowest states are too close to rank with confidence.", "The gap depends on the order: in r²SCAN and on the same k-points, another state, with opposed spins and no net moment, has a gap that is 0.28 eV wider."]}, "run_times": {"this_property": ["r²SCAN single point, 2 runs (12 atoms, 4×4×4 k-mesh, spin-polarised): 88 s to 2.4 min each on 4 vCPUs (Intel Xeon).", "r²SCAN single point, 17 runs (24 atoms, 32 k-points, spin-polarised): 24 s to 15 min each on 16 vCPUs (Intel Xeon), summing to 56 min.", "r²SCAN single point, with its SCF unconverged (24 atoms, 32 k-points, spin-polarised): 7.3 min on 16 vCPUs (Intel Xeon).", "UppASD, classical Heisenberg Monte Carlo temperature scan with the model's ground state and spin waves (2 spins and 6 couplings per cell, supercells of some thousands of spins): 35 s on 16 vCPUs (AMD EPYC).", "Together these used 17 vCPU-hours."]}}